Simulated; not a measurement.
{"material": "amorphous SiO₂/largely crystalline HfO₂ with an oxide layer of Li", "family": "dipole layers between amorphous silica and largely crystalline hafnia", "design": {"dopant": "Li", "codopant": null, "share": 50}, "added_cations_1e14_per_cm2": {"Li": 7.26}, "method": "Learned potentials made this structure. NEP89 quenched the two films, and PET-MAD relaxed them, and then, with every mass set to 25 u, melted the middle of the stack at 5000 K, held it at 3200 K for 4.5 ps, cooled it to 1400 K in 9 ps and then to 100 K, and relaxed it. r²SCAN at 500 eV (PAW, Γ point, dipole correction) then relaxed it for up to 12 steps, towards 0.12 eV/Å. Atoms tagged 0 stayed where the potentials put them, and those tagged 2 moved as one body. The undoped stacks' and crystalline oxides' values were calculated beforehand in the DFT code, with the same PAW files. A threshold shift is the vacuum step of a blank, which is the same stack with a layer of HfO₂, less this stack's.", "check_against_measurements": "This method missed its check: for six elements, differences between mean shifts were 0.32 V off, where 0.25 was allowed and predicting no change gives 0.44. That supports a large change's direction, and not its size. The other quantities are unchecked. No measured shift was compared for Li.", "limits": "There is no silicon channel, gate metal or fixed charge, and the layer was put at the interface by hand. The potentials have no explicit long-range electrostatics. PET-MAD's energies favour large dipoles more than r²SCAN's do, so it probably exaggerates differences between layers. The slab's free faces can set its gap. The melt's height is fixed by an assumed volume for each oxide, which the added thickness mostly repeats.", "note": "This is one small glass. Its step scatters from glass to glass by 0.6 to 1.2 V, depending on the layer, so only the mean of many is a prediction. A state's shares are as the DFT code divides it among the atoms, and another division would give other shares.", "zero_of_the_shifts": "The blank only adds HfO₂ to HfO₂, which should shift nothing, yet its vacuum step lies 0.26 ± 0.05 V from that of the stack with no layer, for an unknown cause. So the zero of these shifts is unsure by about that much, and those from the blank were mostly more negative than the measured ones.", "threshold_shift_of_all_cells_V": {"mean": -0.852, "standard_error": 0.079, "cells": 126, "mean_from_the_stack_with_no_layer": -0.586}, "r2SCAN": {"vacuum_step_hafnia_less_silica_eV": -0.307, "slab_gap_eV": 4.172, "highest_filled_state_shares": {"O": 0.94, "Si": 0.01, "Hf": 0.05, "Li": 0.01}, "lowest_empty_state_shares": {"O": 0.59, "Si": 0.12, "Hf": 0.25, "Li": 0.04}, "threshold_shift_V": -1.286, "largest_force_left_eV_per_angstrom": 0.048, "dopants": {"Li": {"effective_coordination_number": 3.0, "oxygen_bond_angstrom": 1.949, "share_of_its_oxygens_on_Si": 0.43, "share_of_its_oxygens_on_Hf": 0.74}}, "Si_O_Si_bridges": 44, "oxygens_on_one_Si": 8, "O_O_bonds": 0}, "structure_from_the_learned_potentials": {"cell_angstrom": [10.5, 10.5, 27.0], "elements": "O O O Si O O Si O O Si Si Si O O Si Si O Si O Si O Si Si Si O O Si O Si O O O Si Si O O Si O O Si O O Si O O O O O O O O O O Si O Si Si O O Si O O O O O O O O Si O O O O O O O Hf Hf Hf Hf Hf Hf O Hf O Hf O O O O Hf O Hf O O O Hf O O Hf O O O O O O Hf Hf O O O O Hf Hf O O O O O O O O O O Hf O O O O O Hf Hf Hf Hf O Hf O Hf O O O O O Hf O Li Li Li Li O O Li Li Li Li O", "tags": "100100001000001110111101111100100010100001000010111100110001100001110101211222212111111212221122221122111111212121212111212221212211222212121221111111111111", "positions_angstrom": [[0.558, 1.85, 11.488], [1.394, 6.51, 7.284], [8.62, 4.161, 5.027], [0.781, 5.635, 10.172], [8.257, 10.079, 8.567], [5.277, 7.773, 5.499], [3.845, 8.242, 6.067], [9.301, 0.424, 6.465], [4.978, 8.258, 10.116], [4.896, 7.31, 8.777], [1.675, 0.043, 8.653], [8.517, 4.153, 8.155], [9.757, 8.275, 7.198], [2.667, 0.768, 7.616], [8.542, 10.067, 10.18], [7.178, 2.366, 10.832], [5.911, 2.434, 11.831], [6.628, 7.547, 6.353], [4.351, 5.915, 9.412], [3.141, 2.692, 14.169], [4.178, 1.997, 9.891], [7.737, 7.894, 12.194], [4.367, 3.67, 6.07], [4.827, 8.08, 11.75], [10.091, 10.036, 10.592], [10.155, 5.283, 11.361], [8.574, 5.1, 11.044], [2.148, 6.265, 10.916], [2.022, 5.938, 5.902], [6.277, 7.185, 7.92], [7.989, 8.684, 10.797], [3.202, 4.806, 5.935], [3.911, 0.792, 6.605], [8.727, 9.536, 7.116], [6.571, 2.673, 9.344], [3.847, 7.892, 7.671], [0.817, 0.308, 11.374], [3.892, 2.138, 5.647], [4.679, 3.568, 7.659], [0.535, 7.675, 8.005], [0.061, 2.708, 6.196], [8.204, 3.522, 11.437], [7.195, 4.681, 5.697], [7.486, 8.92, 6.285], [1.434, 8.998, 8.249], [0.747, 5.16, 5.185], [8.528, 8.361, 13.496], [3.81, 9.864, 5.824], [0.171, 6.995, 9.44], [7.867, 0.909, 10.837], [6.196, 8.371, 12.532], [6.744, 2.277, 17.355], [7.202, 4.192, 7.235], [10.064, 4.243, 5.847], [7.778, 6.28, 11.814], [3.652, 5.628, 10.856], [5.148, 2.332, 8.588], [7.341, 6.294, 5.636], [0.371, 0.977, 8.451], [4.337, 2.585, 11.419], [2.041, 0.026, 10.23], [2.702, 7.331, 5.312], [9.688, 4.899, 7.298], [8.979, 2.593, 8.272], [5.714, 4.137, 5.219], [1.129, 4.345, 9.381], [3.831, 4.105, 11.239], [8.276, 5.061, 9.461], [9.943, 1.676, 7.32], [4.445, 6.474, 12.037], [5.21, 1.019, 7.601], [1.213, 9.882, 12.628], [9.895, 0.858, 21.973], [9.115, 10.399, 15.568], [0.969, 9.621, 15.444], [1.146, 3.251, 19.957], [2.899, 4.668, 20.438], [1.146, 2.006, 21.545], [8.152, 7.25, 21.548], [4.005, 5.879, 14.534], [6.398, 4.669, 20.438], [8.112, 3.675, 17.825], [2.777, 7.384, 14.603], [0.063, 1.339, 15.365], [1.138, 1.229, 17.147], [2.569, 9.281, 14.136], [10.152, 6.423, 14.562], [8.157, 8.5, 19.966], [3.611, 1.969, 12.716], [1.148, 5.779, 20.158], [9.899, 9.914, 20.451], [1.15, 8.5, 19.965], [1.123, 3.122, 17.858], [6.525, 10.033, 18.345], [9.902, 8.546, 21.927], [2.897, 8.548, 21.921], [8.147, 2.003, 21.543], [2.896, 3.301, 21.913], [6.396, 10.403, 15.848], [6.397, 6.35, 16.493], [9.896, 3.299, 21.918], [4.647, 0.53, 20.154], [2.897, 9.506, 18.224], [2.977, 4.288, 13.888], [0.124, 7.807, 17.12], [2.909, 3.953, 18.198], [4.769, 9.892, 17.199], [7.814, 0.487, 17.1], [4.649, 5.783, 20.15], [4.64, 5.11, 16.262], [6.395, 3.3, 21.909], [3.924, 10.0, 15.301], [2.896, 9.916, 20.447], [9.86, 4.622, 15.188], [2.902, 6.106, 21.966], [6.384, 4.762, 18.223], [8.15, 0.526, 20.159], [10.013, 4.474, 18.369], [9.672, 10.034, 18.308], [8.139, 4.903, 16.205], [2.897, 0.86, 21.969], [7.97, 7.76, 16.336], [1.145, 0.528, 20.16], [4.645, 3.256, 19.954], [6.397, 9.917, 20.446], [4.251, 1.302, 17.582], [6.399, 6.106, 21.965], [3.629, 8.945, 12.326], [8.153, 3.251, 19.957], [8.15, 5.779, 20.154], [9.603, 8.199, 15.288], [4.709, 3.147, 17.341], [4.646, 2.006, 21.539], [4.65, 7.252, 21.544], [9.898, 6.104, 21.97], [9.899, 4.666, 20.442], [9.306, 2.261, 16.885], [1.149, 7.251, 21.549], [5.872, 6.648, 14.616], [6.4, 8.548, 21.918], [9.782, 2.893, 14.216], [4.648, 8.505, 19.962], [6.395, 0.86, 21.967], [1.008, 9.58, 17.56], [1.849, 1.791, 14.528], [8.744, 8.238, 18.152], [9.976, 2.937, 12.374], [2.099, 8.599, 11.189], [0.545, 6.192, 17.919], [5.254, 7.797, 17.182], [0.949, 4.214, 16.224], [5.168, 0.938, 14.882], [4.416, 7.207, 18.662], [0.883, 2.669, 9.854], [6.663, 8.716, 14.715], [4.327, 2.59, 15.294]]}, "structure_after_r2SCAN": {"cell_angstrom": [10.5, 10.5, 27.0], "elements": "O O O Si O O Si O O Si Si Si O O Si Si O Si O Si O Si Si Si O O Si O Si O O O Si Si O O Si O O Si O O Si O O O O O O O O O O Si O Si Si O O Si O O O O O O O O Si O O O O O O O Hf Hf Hf Hf Hf Hf O Hf O Hf O O O O Hf O Hf O O O Hf O O Hf O O O O O O Hf Hf O O O O Hf Hf O O O O O O O O O O Hf O O O O O Hf Hf Hf Hf O Hf O Hf O O O O O Hf O Li Li Li Li O O Li Li Li Li O", "tags": "100100001000001110111101111100100010100001000010111100110001100001110101211222212111111212221122221122111111212121212111212221212211222212121221111111111111", "positions_angstrom": [[0.503, 1.836, 11.428], [1.394, 6.51, 7.284], [8.62, 4.161, 5.027], [0.725, 5.617, 10.157], [8.257, 10.079, 8.567], [5.277, 7.773, 5.499], [3.845, 8.242, 6.067], [9.301, 0.424, 6.465], [4.958, 8.255, 10.101], [4.896, 7.31, 8.777], [1.675, 0.043, 8.653], [8.517, 4.153, 8.155], [9.757, 8.275, 7.198], [2.667, 0.768, 7.616], [8.49, 10.051, 10.175], [7.128, 2.343, 10.842], [5.847, 2.403, 11.819], [6.628, 7.547, 6.353], [4.328, 5.907, 9.368], [2.971, 2.619, 14.046], [4.158, 1.953, 9.847], [7.636, 7.872, 12.119], [4.367, 3.67, 6.07], [4.743, 8.045, 11.72], [10.041, 10.015, 10.556], [10.088, 5.283, 11.339], [8.509, 5.093, 11.023], [2.106, 6.214, 10.881], [2.022, 5.938, 5.902], [6.277, 7.185, 7.92], [7.902, 8.659, 10.727], [3.202, 4.806, 5.935], [3.911, 0.792, 6.605], [8.727, 9.536, 7.116], [6.559, 2.672, 9.344], [3.847, 7.892, 7.671], [0.759, 0.294, 11.338], [3.892, 2.138, 5.647], [4.679, 3.568, 7.659], [0.535, 7.675, 8.005], [0.061, 2.708, 6.196], [8.143, 3.518, 11.414], [7.195, 4.681, 5.697], [7.486, 8.92, 6.285], [1.434, 8.998, 8.249], [0.747, 5.16, 5.185], [8.47, 8.347, 13.373], [3.81, 9.864, 5.824], [0.151, 6.994, 9.43], [7.816, 0.886, 10.844], [6.109, 8.356, 12.498], [6.565, 2.179, 17.208], [7.202, 4.192, 7.235], [10.064, 4.243, 5.847], [7.666, 6.255, 11.757], [3.612, 5.589, 10.795], [5.148, 2.332, 8.588], [7.341, 6.294, 5.636], [0.371, 0.977, 8.451], [4.28, 2.54, 11.375], [2.013, 0.02, 10.228], [2.702, 7.331, 5.312], [9.688, 4.899, 7.298], [8.979, 2.593, 8.272], [5.714, 4.137, 5.219], [1.044, 4.33, 9.346], [3.809, 4.065, 11.155], [8.243, 5.069, 9.438], [9.943, 1.676, 7.32], [4.394, 6.433, 11.974], [5.21, 1.019, 7.601], [1.103, 9.833, 12.572], [9.694, 0.75, 21.781], [8.955, 10.322, 15.376], [0.81, 9.506, 15.328], [0.945, 3.144, 19.765], [2.698, 4.561, 20.246], [0.945, 1.898, 21.353], [7.951, 7.143, 21.356], [3.851, 5.775, 14.408], [6.197, 4.562, 20.246], [7.919, 3.581, 17.645], [2.638, 7.289, 14.512], [-0.126, 1.268, 15.203], [0.939, 1.138, 16.987], [2.427, 9.184, 14.062], [9.984, 6.346, 14.403], [7.956, 8.392, 19.773], [3.497, 1.892, 12.611], [0.947, 5.671, 19.966], [9.698, 9.807, 20.259], [0.948, 8.393, 19.773], [0.935, 3.032, 17.683], [6.342, 9.954, 18.16], [9.701, 8.439, 21.735], [2.696, 8.441, 21.729], [7.946, 1.896, 21.351], [2.694, 3.194, 21.721], [6.235, 10.334, 15.678], [6.227, 6.269, 16.348], [9.695, 3.192, 21.726], [4.446, 0.423, 19.962], [2.72, 9.421, 18.048], [2.799, 4.207, 13.725], [-0.043, 7.705, 16.999], [2.706, 3.878, 18.026], [4.592, 9.823, 17.056], [7.647, 0.397, 16.929], [4.448, 5.675, 19.958], [4.436, 5.042, 16.144], [6.194, 3.192, 21.717], [3.78, 9.952, 15.156], [2.694, 9.809, 20.255], [9.671, 4.555, 15.034], [2.701, 5.998, 21.774], [6.194, 4.663, 18.047], [7.948, 0.419, 19.967], [9.821, 4.381, 18.178], [9.457, 9.941, 18.115], [7.952, 4.826, 16.04], [2.696, 0.753, 21.777], [7.801, 7.691, 16.17], [0.944, 0.421, 19.968], [4.444, 3.149, 19.762], [6.196, 9.81, 20.254], [4.066, 1.233, 17.421], [6.198, 5.999, 21.773], [3.511, 8.876, 12.256], [7.952, 3.144, 19.765], [7.949, 5.672, 19.962], [9.476, 8.116, 15.172], [4.531, 3.076, 17.23], [4.445, 1.899, 21.347], [4.449, 7.145, 21.352], [9.697, 5.997, 21.778], [9.698, 4.558, 20.25], [9.122, 2.176, 16.704], [0.948, 7.144, 21.357], [5.726, 6.514, 14.47], [6.199, 8.441, 21.726], [9.604, 2.829, 14.062], [4.447, 8.397, 19.77], [6.194, 0.752, 21.775], [0.825, 9.502, 17.424], [1.682, 1.713, 14.382], [8.564, 8.138, 17.981], [9.928, 2.942, 12.273], [1.974, 8.542, 11.153], [0.4, 6.093, 17.79], [5.081, 7.721, 17.013], [0.757, 4.116, 16.049], [5.018, 0.887, 14.738], [4.184, 7.111, 18.46], [0.917, 2.65, 9.834], [6.545, 8.683, 14.621], [4.153, 2.534, 15.165]]}, "run_times": ["melt and quench of 2 cells with the learned potential PET-MAD, 64 runs (156 atoms): 1,979 to 5,468 s each on 4 vCPUs (AMD EPYC, Intel Xeon).", "r²SCAN relaxation, 126 runs (156 atoms): 79 to 797 s each on 16 vCPUs (AMD EPYC, Intel Xeon).", "HSE06 single point, 4 runs (156 atoms): 360 to 636 s each on 16 vCPUs (AMD EPYC, Intel Xeon)."]}